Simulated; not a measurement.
{"formula": "MoB", "space_group": "I4_1/amd", "property": "optical response and colour of a metal", "method": {"name": "r²SCAN", "program": "dft", "known_error": "In our tests on 21 metals, its reflectance near 633 nm missed the measured one by 4 percentage points in the median, but by 19 to 28 in copper, TiN and AuAl₂, and in an earlier test by 38 in VN."}, "notes": ["The spectrum is that of independent particles, without local fields or spin–orbit coupling. The free electrons' damping isn't calculated, but taken as 0.1 eV. The transitions between bands are smeared by 0.1 eV, and their lifetimes, which would smooth peaks and dips, are left out.", "A reflectance is a flat surface's at normal incidence, and the colour is that of its mirror reflection in daylight. They and ε are means over polarisations. The film is free-standing and has that mean ε, and the sunlight is AM1.5G. The sphere is far smaller than the wavelength, and a value for a range is a mean over photon energy.", "The lowest plasmon is taken as the first energy at which ε₁ rises through zero with an ε₂ under 2, or under 5 if that zero is sharp."], "values": {"unscreened_plasma_energy_of_free_electrons_eV": 5.55, "least_unscreened_plasma_energy_over_polarisations_eV": 4.78, "polarisation_of_plasmon_and_onset": "across c", "lowest_plasmon_eV": null, "interband_onset_eV": null, "reflectance_percent": {"450 nm": 54, "550 nm": 65, "633 nm": 66, "650 nm": 65}, "permittivity_at_633_nm": {"ε1": -8.5, "ε2": 31}, "interband_ε2": {"0.5 eV": 79, "0.75 eV": 68, "1 eV": 53, "1.25 eV": 40, "1.5 eV": 34, "2 eV": 29, "3 eV": 12, "5 eV": 19}, "plasmonic_quality_−ε1/ε2_at_633_nm": 0.28, "colour_CIELAB": {"L*": 84, "a*": -1, "b*": 9, "C*": 9}, "sunlight_absorbed_by_an_opaque_piece_percent": 35, "daylight_through_a_10_nm_film_percent": 18, "width_of_hyperbolic_range_eV": 0.0, "absorption_of_a_small_sphere_in_water_um2_per_um3": {"400 to 700 nm": 15, "700 to 1350 nm": 3.6}, "mean_interband_ε2_from_800_to_2500_nm": 54}, "structure": {"origin_choice": 2, "cell": {"a": 3.115, "c": 16.962}, "sites": [["Mo", "8e", 0, 0.25, 0.0718], ["B", "8e", 0, 0.25, 0.2196]], "relaxed_in": "r²SCAN", "starting_structure": "a measured one from the Crystallography Open Database"}, "ground_state": {"method": "r²SCAN", "program": "dft", "energy_above_hull_meV_per_atom": 0, "magnetic_order": "none"}, "notes_on_the_results": {"notes": ["The free electrons' plasma energy is 5.55 eV (5.9 across c and 4.8 along c). The plasmon is given for light polarised across c, where the crystal conducts best. That polarisation's ε₁ first rises through zero at 3.04 eV, but with an ε₂ of 12 that is too damped to count as a plasmon. That polarisation has no plasmon up to 24 eV.", "Up to 8 eV, the mean ε₂ of the transitions between bands has a local peak of 19 at 5.0 eV. For light polarised across c, the ε₂ of the transitions between bands is already over 1 at 0.3 eV, the lowest energy that is looked at, so no onset is given.", "At 633 nm, depending on the polarisation, it reflects 67% across c and 62% along c, a contrast of 6 points by the unrounded values.", "Between 0.5 and 5 eV, a small sphere of it in water absorbs with its most prominent peak at 3.96 eV, where its cross-section for each volume is 29 μm² per μm³ and ε is 0.63 + 9.5i for the polarisation that absorbs most. The sphere's plasmon needs ε₁ near −3.5 and a small ε₂.", "From 3.62 eV to 3.91 eV, ε₁ is negative for one polarisation and positive for another, and that is the widest of several such stretches. But to count as hyperbolic it has to be larger in size than ε₂ in both, and no such range is 0.05 eV wide. Within that stretch it comes nearest at 3.76 eV, where ε is 4.0 + 13i across c and −2.1 + 13i along c."]}, "run_times": {"this_property": ["r²SCAN single point with independent-particle optics (8 atoms, 800 k-points, 49 empty bands): 13 min on 4 vCPUs (Intel Xeon)."]}}